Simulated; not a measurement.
{"material": "amorphous Ga₀.₉Zn₀.₁O₁.₄₅ on InGaAs₂", "family": "amorphous insulators on silicon, germanium and other cubic channels", "design": {"channel": "InGaAs2", "host": "Ga", "guest": "Zn", "share": 0.1, "nitrogen": 0}, "what": "one periodic stack of amorphous Ga₀.₉Zn₀.₁O₁.₄₅ and InGaAs₂(001), with two interfaces", "formula": "Ga88In24Zn7As40O115", "method": "A stack is periodic, with two abrupt interfaces on InGaAs₂(001), and has no native oxide, interlayer, hydrogen or fixed charge. Both of the channel's faces end in Ga and In. The insulator has just enough extra anions to take the electrons of the faces' cut bonds. The channel is an unstrained, ordered cell of eight atoms, and not a random alloy. The insulator was melted and quenched between the faces by the learned potential PET-MAD, with every mass set to 25 u, under restraints that keep the channel whole, its back bonds free of anions, the anions apart and the film unpolarised. Then r²SCAN relaxed it for up to about eight steps at one k-point, with the channel's inner planes held, and lined up the two sides by the potentials at their atoms. The insulator's edges are medians over 6 cells of the glass alone, which PET-MAD quenched and r²SCAN relaxed. They are from PBE0 with 1/ε∞ of exact exchange, in one snapshot of PET-MAD's zero-point and 300 K vibrations. The channel's edges are HSE06's at r²SCAN's lattice, with the valence edge raised as spin–orbit coupling raises r²SCAN's. The code is our DFT code, but for the channel's lattice and spin–orbit shift and the glass's ε∞, which are VASP's.", "check_against_measurements": {"summary": "This method failed its check, against internal photoemission from one group on 12 channels and photoemission from seven groups on silicon. Between channels, a change in the insulator's conduction edge over the channel's valence edge was 0.68 eV off (root mean square), where 0.5 was allowed and predicting no change gives 0.70. A change of insulator was 0.69 eV off for electrons, against 0.64, and 0.87 for holes, against 0.92. Without silica, both were about twice as far off as predicting no change. Against internal photoemission, the conduction edges of insulators other than silica lay 0.5 eV too low on silicon, on average, and 0.5 eV too high on germanium. Barriers for holes were 0.7 eV too high on average, and Al₂O₃'s and HfO₂'s on silicon 0.9 to 2.3 eV too high. Nine of the alloy channels weren't compared, SiGe among them. The channel's gap, which the barrier for electrons subtracts, is unchecked, as are the density, the permittivity and the bonds.", "properties": {}}, "caveats": ["The potential feels no long-range field, and it sets where the ions near the interface end up, and so the interface's dipole. Melting eight pairs again in r²SCAN moved their mean barriers by up to 0.7 eV, and the standard errors leave that out.", "A stack has a gap if r²SCAN gives it over 0.3 eV at its one k-point. The others are averaged in, and the mean is unsound if they are the majority.", "By our own rule, a cell is partly crystallised if its cations' strongest Bragg peak is over half a perfect crystal's. Glassy ones have 0.15 to 0.4 of it, and some lie between.", "The hybrid's gaps of these glasses can miss those of real films by about 2 eV either way. Silica's is 9.9 eV against a measured 8.9 (Afanas'ev and Stesmans, 2000)."], "this_stack": {"electron_barrier_ev": 0.759, "hole_barrier_ev": 3.258, "r2scan_gap_at_one_k_point_ev": 1.297}, "mean_of_all_stacks": {"electron_barrier_ev": 0.676, "hole_barrier_ev": 3.341, "percent_with_a_gap": 100.0}, "partly_crystallised": false, "strongest_bragg_peak_of_the_cations": 0.304, "mean_atom_of_the_channel_faces": {"bonds_to_insulator_anions": 2.312, "bonds_to_insulator_cations": 0.375, "bonds_along_the_face": 0.0, "share_with_under_four_bonds": 0.0}, "largest_force_left_ev_angstrom": 0.114, "quench_ps": 15.0, "structure_from_learned_potential": {"lattice_angstrom": [[11.782, 0.0, 0.0], [0.0, 11.782, 0.0], [0.0, 0.0, 34.841]], "sites_fractional": [["Ga", 0.023, 0.0233, 0.4229], ["In", 0.2571, 0.2451, 0.4265], ["Ga", 0.9819, 0.4858, 0.4141], ["In", 0.2404, 0.7839, 0.4331], ["Ga", 0.4908, 0.9719, 0.412], ["In", 0.7601, 0.255, 0.417], ["Ga", 0.4719, 0.4863, 0.4179], ["In", 0.7827, 0.755, 0.43], ["As", 0.1215, 0.3664, 0.3809], ["As", 0.3865, 0.1249, 0.3795], ["As", 0.1066, 0.8716, 0.3819], ["As", 0.372, 0.6377, 0.3841], ["As", 0.6083, 0.3711, 0.3797], ["As", 0.8923, 0.1242, 0.3784], ["As", 0.6297, 0.8549, 0.3805], ["As", 0.8806, 0.6279, 0.3767], ["Ga", 0.0038, 0.2514, 0.3371], ["In", 0.2461, 0.9968, 0.3395], ["Ga", 0.9989, 0.7479, 0.3371], ["In", 0.2515, 0.5028, 0.3397], ["Ga", 0.4982, 0.2471, 0.337], ["In", 0.7498, 0.9967, 0.3385], ["Ga", 0.4984, 0.7439, 0.3389], ["In", 0.7457, 0.4984, 0.3379], ["As", 0.1151, 0.125, 0.2959], ["As", 0.385, 0.375, 0.2959], ["As", 0.1151, 0.625, 0.2959], ["As", 0.385, 0.875, 0.2959], ["As", 0.6151, 0.125, 0.2959], ["As", 0.885, 0.375, 0.2959], ["As", 0.6151, 0.625, 0.2959], ["As", 0.885, 0.875, 0.2959], ["Ga", 0.0, 0.0, 0.2536], ["In", 0.25, 0.25, 0.2536], ["Ga", 0.0, 0.5, 0.2536], ["In", 0.25, 0.75, 0.2536], ["Ga", 0.5, 0.0, 0.2536], ["In", 0.75, 0.25, 0.2536], ["Ga", 0.5, 0.5, 0.2536], ["In", 0.75, 0.75, 0.2536], ["As", 0.1151, 0.375, 0.2113], ["As", 0.385, 0.125, 0.2113], ["As", 0.1151, 0.875, 0.2113], ["As", 0.385, 0.625, 0.2113], ["As", 0.6151, 0.375, 0.2113], ["As", 0.885, 0.125, 0.2113], ["As", 0.6151, 0.875, 0.2113], ["As", 0.885, 0.625, 0.2113], ["Ga", 0.0, 0.25, 0.1691], ["In", 0.25, 0.0, 0.1691], ["Ga", 0.0, 0.75, 0.1691], ["In", 0.25, 0.5, 0.1691], ["Ga", 0.5, 0.25, 0.1691], ["In", 0.75, 0.0, 0.1691], ["Ga", 0.5, 0.75, 0.1691], ["In", 0.75, 0.5, 0.1691], ["As", 0.1151, 0.125, 0.1268], ["As", 0.385, 0.375, 0.1268], ["As", 0.1151, 0.625, 0.1268], ["As", 0.385, 0.875, 0.1268], ["As", 0.6151, 0.125, 0.1268], ["As", 0.885, 0.375, 0.1268], ["As", 0.6151, 0.625, 0.1268], ["As", 0.885, 0.875, 0.1268], ["Ga", 0.9995, 0.0013, 0.0847], ["In", 0.2512, 0.2537, 0.0832], ["Ga", 0.9917, 0.505, 0.0839], ["In", 0.2484, 0.7526, 0.0848], ["Ga", 0.5076, 0.9977, 0.0852], ["In", 0.7516, 0.2514, 0.0804], ["Ga", 0.4972, 0.4996, 0.0846], ["In", 0.7572, 0.7445, 0.0832], ["As", 0.1182, 0.391, 0.0416], ["As", 0.3906, 0.1194, 0.0451], ["As", 0.1135, 0.8783, 0.0426], ["As", 0.3833, 0.6275, 0.0426], ["As", 0.6067, 0.3823, 0.0387], ["As", 0.8923, 0.1182, 0.0382], ["As", 0.6339, 0.8857, 0.0422], ["As", 0.8723, 0.6109, 0.0382], ["Ga", 0.0364, 0.2337, 0.004], ["In", 0.2609, 0.9936, 0.0024], ["Ga", 0.9949, 0.7472, 0.0042], ["In", 0.2188, 0.5481, 0.998], ["Ga", 0.5098, 0.2282, 0.0008], ["In", 0.7846, 0.9724, 0.9908], ["Ga", 0.4983, 0.7688, 0.008], ["In", 0.6816, 0.5266, 0.9866], ["Zn", 0.7216, 0.734, 0.5469], ["O", 0.0702, 0.663, 0.5251], ["Ga", 0.5294, 0.6746, 0.7246], ["Ga", 0.1871, 0.3709, 0.8029], ["Ga", 0.7346, 0.6066, 0.7807], ["Ga", 0.6973, 0.1386, 0.7484], ["Ga", 0.8963, 0.4073, 0.8487], ["O", 0.2107, 0.5715, 0.5872], ["O", 0.9562, 0.5227, 0.82], ["Ga", 0.9046, 0.7872, 0.6411], ["O", 0.3922, 0.8641, 0.986], ["O", 0.4319, 0.2466, 0.7173], ["O", 0.8669, 0.3923, 0.4339], ["O", 0.0381, 0.556, 0.4575], ["Ga", 0.8892, 0.8797, 0.4966], ["O", 0.1772, 0.0038, 0.8387], ["O", 0.311, 0.0378, 0.9431], ["O", 0.2852, 0.8796, 0.692], ["O", 0.9669, 0.2823, 0.9588], ["O", 0.9786, 0.1189, 0.5989], ["Ga", 0.3861, 0.8973, 0.9336], ["O", 0.2856, 0.074, 0.7645], ["Ga", 0.306, 0.3264, 0.7186], ["Ga", 0.1539, 0.5713, 0.4922], ["Ga", 0.1173, 0.1787, 0.5807], ["O", 0.6248, 0.1555, 0.9773], ["O", 0.629, 0.7164, 0.7655], ["O", 0.1685, 0.4683, 0.8435], ["Ga", 0.6441, 0.4327, 0.894], ["O", 0.0622, 0.7193, 0.8163], ["O", 0.7824, 0.7112, 0.8201], ["Zn", 0.4163, 0.2914, 0.8503], ["Zn", 0.6347, 0.8482, 0.7959], ["O", 0.8694, 0.7532, 0.5311], ["Ga", 0.1231, 0.2937, 0.5097], ["Ga", 0.7773, 0.5657, 0.6989], ["O", 0.9178, 0.1834, 0.6658], ["O", 0.64, 0.1885, 0.7956], ["O", 0.0715, 0.3262, 0.5619], ["Ga", 0.8741, 0.3695, 0.4866], ["O", 0.2126, 0.7828, 0.5702], ["Zn", 0.5037, 0.5605, 0.5557], ["Ga", 0.6661, 0.9468, 0.8938], ["Ga", 0.0688, 0.5988, 0.8505], ["Ga", 0.2526, 0.7899, 0.52], ["O", 0.9552, 0.894, 0.7665], ["Ga", 0.8672, 0.3834, 0.9351], ["Ga", 0.6752, 0.5271, 0.4912], ["O", 0.3763, 0.4071, 0.8862], ["O", 0.5363, 0.0184, 0.4621], ["O", 0.813, 0.5187, 0.9485], ["O", 0.9142, 0.487, 0.5182], ["Ga", 0.9879, 0.9192, 0.7165], ["O", 0.0664, 0.8516, 0.9123], ["O", 0.7608, 0.0181, 0.9334], ["O", 0.8316, 0.4234, 0.681], ["O", 0.6484, 0.5931, 0.5382], ["Ga", 0.1535, 0.1202, 0.7429], ["O", 0.9699, 0.5697, 0.5934], ["O", 0.4008, 0.2735, 0.9625], ["Ga", 0.0761, 0.1797, 0.6715], ["Ga", 0.1919, 0.0513, 0.4906], ["O", 0.3047, 0.7858, 0.9125], ["O", 0.4968, 0.0202, 0.6844], ["O", 0.9229, 0.6871, 0.878], ["O", 0.6361, 0.8614, 0.5664], ["O", 0.5914, 0.6841, 0.9729], ["O", 0.2894, 0.4643, 0.6935], ["O", 0.7585, 0.1046, 0.6083], ["O", 0.0469, 0.1211, 0.7826], ["Ga", 0.5592, 0.9333, 0.7239], ["O", 0.1938, 0.2929, 0.9151], ["Ga", 0.2265, 0.4554, 0.8954], ["O", 0.5353, 0.8729, 0.9165], ["Ga", 0.3243, 0.2488, 0.6193], ["Ga", 0.688, 0.1632, 0.9298], ["O", 0.1268, 0.5816, 0.7524], ["O", 0.3821, 0.659, 0.7402], ["O", 0.9877, 0.2603, 0.4848], ["O", 0.094, 0.1157, 0.5297], ["O", 0.4617, 0.2032, 0.6316], ["O", 0.7435, 0.3034, 0.9159], ["O", 0.2557, 0.2524, 0.8262], ["Ga", 0.9284, 0.6453, 0.4946], ["O", 0.458, 0.9051, 0.7628], ["O", 0.277, 0.2395, 0.567], ["O", 0.534, 0.5109, 0.4683], ["O", 0.6668, 0.1998, 0.6985], ["O", 0.1785, 0.8808, 0.7697], ["O", 0.8577, 0.6408, 0.6589], ["Ga", 0.7684, 0.6456, 0.871], ["Ga", 0.0645, 0.9609, 0.7994], ["O", 0.1675, 0.2452, 0.7111], ["O", 0.3357, 0.041, 0.5136], ["O", 0.8622, 0.5827, 0.7463], ["Ga", 0.1665, 0.7809, 0.6695], ["O", 0.1925, 0.4376, 0.5146], ["Zn", 0.0962, 0.7422, 0.7606], ["O", 0.1793, 0.1798, 0.6312], ["O", 0.692, 0.4608, 0.7847], ["O", 0.6177, 0.1024, 0.8868], ["O", 0.0588, 0.7805, 0.7058], ["O", 0.8927, 0.8317, 0.9752], ["Ga", 0.3123, 0.9143, 0.7472], ["O", 0.8432, 0.2869, 0.8208], ["O", 0.0813, 0.044, 0.7031], ["Zn", 0.3815, 0.1892, 0.5268], ["O", 0.249, 0.2301, 0.4867], ["Ga", 0.9926, 0.5127, 0.7672], ["O", 0.2907, 0.409, 0.7655], ["O", 0.8374, 0.2174, 0.7433], ["Ga", 0.0461, 0.2427, 0.9126], ["Ga", 0.604, 0.7305, 0.9226], ["O", 0.6391, 0.9462, 0.8378], ["Ga", 0.2124, 0.5033, 0.6481], ["O", 0.2668, 0.6744, 0.4816], ["Ga", 0.7389, 0.9876, 0.5697], ["Ga", 0.6724, 0.2293, 0.514], ["Ga", 0.4197, 0.4133, 0.9373], ["O", 0.1635, 0.1565, 0.9852], ["O", 0.7396, 0.8818, 0.4737], ["Ga", 0.4427, 0.3955, 0.4912], ["Ga", 0.5799, 0.0927, 0.8349], ["O", 0.1886, 0.89, 0.4862], ["O", 0.6441, 0.076, 0.5329], ["O", 0.3856, 0.8837, 0.4397], ["O", 0.0191, 0.1024, 0.8995], ["Ga", 0.9249, 0.7797, 0.8312], ["O", 0.737, 0.1609, 0.4683], ["O", 0.2898, 0.496, 0.9468], ["Ga", 0.6818, 0.3357, 0.8129], ["O", 0.5692, 0.4447, 0.9412], ["O", 0.0698, 0.4568, 0.6587], ["O", 0.2606, 0.6654, 0.6525], ["O", 0.4161, 0.8259, 0.525], ["Ga", 0.8554, 0.2214, 0.5909], ["Ga", 0.8812, 0.0284, 0.6337], ["O", 0.6285, 0.5729, 0.7043], ["O", 0.7808, 0.6141, 0.4681], ["Ga", 0.2858, 0.1011, 0.8181], ["O", 0.5819, 0.3439, 0.8538], ["O", 0.4553, 0.677, 0.5875], ["O", 0.0575, 0.7681, 0.6263], ["O", 0.7171, 0.3752, 0.495], ["O", 0.741, 0.8006, 0.9015], ["O", 0.4014, 0.4516, 0.5391], ["O", 0.6216, 0.6132, 0.8888], ["Ga", 0.4223, 0.8899, 0.6647], ["Ga", 0.5119, 0.1792, 0.6799], ["Ga", 0.0747, 0.9748, 0.8798], ["O", 0.8382, 0.8928, 0.6064], ["Ga", 0.9573, 0.4389, 0.5654], ["O", 0.1417, 0.5983, 0.8976], ["Ga", 0.2782, 0.5494, 0.7389], ["O", 0.9658, 0.9273, 0.8419], ["Ga", 0.2614, 0.4309, 0.5648], ["Ga", 0.9341, 0.1212, 0.511], ["O", 0.8704, 0.3723, 0.6039], ["Ga", 0.9415, 0.2383, 0.782], ["O", 0.8579, 0.9953, 0.5333], ["Ga", 0.083, 0.6761, 0.5791], ["O", 0.3714, 0.3865, 0.4436], ["O", 0.9731, 0.373, 0.8926], ["Ga", 0.271, 0.1923, 0.9479], ["O", 0.1168, 0.6827, 0.9744], ["Zn", 0.9059, 0.8031, 0.9211], ["Ga", 0.931, 0.4962, 0.6418], ["O", 0.5335, 0.8059, 0.6922], ["O", 0.9413, 0.7753, 0.4596], ["O", 0.8959, 0.9213, 0.674], ["O", 0.2971, 0.4027, 0.617], ["Ga", 0.8116, 0.2718, 0.6923], ["O", 0.6823, 0.985, 0.7494], ["O", 0.831, 0.2303, 0.5379], ["O", 0.158, 0.0877, 0.4391], ["O", 0.4291, 0.1259, 0.8379], ["Ga", 0.4232, 0.9394, 0.4882], ["Ga", 0.1668, 0.7338, 0.9249], ["O", 0.515, 0.2657, 0.5091], ["Ga", 0.3094, 0.7017, 0.6031], ["O", 0.3928, 0.8677, 0.6144], ["Ga", 0.4868, 0.8289, 0.5736], ["Ga", 0.6788, 0.0191, 0.4834], ["O", 0.7721, 0.4839, 0.8663], ["O", 0.0429, 0.3597, 0.7754], ["O", 0.9569, 0.012, 0.4708]]}, "structure_after_r2scan": {"lattice_angstrom": [[11.782, 0.0, 0.0], [0.0, 11.782, 0.0], [0.0, 0.0, 34.841]], "sites_fractional": [["Ga", 0.0169, 0.027, 0.4244], ["In", 0.2559, 0.2478, 0.4297], ["Ga", 0.9837, 0.4885, 0.414], ["In", 0.2381, 0.7735, 0.4331], ["Ga", 0.4819, 0.9688, 0.4102], ["In", 0.7605, 0.259, 0.417], ["Ga", 0.4772, 0.4914, 0.4203], ["In", 0.7795, 0.7524, 0.4304], ["As", 0.1218, 0.3658, 0.382], ["As", 0.3814, 0.1272, 0.3804], ["As", 0.1035, 0.8722, 0.3837], ["As", 0.3734, 0.637, 0.3847], ["As", 0.6064, 0.3726, 0.3806], ["As", 0.89, 0.1251, 0.3787], ["As", 0.6256, 0.8527, 0.3807], ["As", 0.8806, 0.629, 0.3769], ["Ga", 0.0041, 0.2519, 0.3373], ["In", 0.2437, 0.9954, 0.3401], ["Ga", 0.9994, 0.7495, 0.3373], ["In", 0.2516, 0.5016, 0.3401], ["Ga", 0.4967, 0.2466, 0.3373], ["In", 0.7476, 0.9948, 0.339], ["Ga", 0.497, 0.7435, 0.3383], ["In", 0.7454, 0.4977, 0.3382], ["As", 0.1151, 0.125, 0.2959], ["As", 0.385, 0.375, 0.2959], ["As", 0.1151, 0.625, 0.2959], ["As", 0.385, 0.875, 0.2959], ["As", 0.6151, 0.125, 0.2959], ["As", 0.885, 0.375, 0.2959], ["As", 0.6151, 0.625, 0.2959], ["As", 0.885, 0.875, 0.2959], ["Ga", 0.0, 0.0, 0.2536], ["In", 0.25, 0.25, 0.2536], ["Ga", 0.0, 0.5, 0.2536], ["In", 0.25, 0.75, 0.2536], ["Ga", 0.5, 0.0, 0.2536], ["In", 0.75, 0.25, 0.2536], ["Ga", 0.5, 0.5, 0.2536], ["In", 0.75, 0.75, 0.2536], ["As", 0.1151, 0.375, 0.2113], ["As", 0.385, 0.125, 0.2113], ["As", 0.1151, 0.875, 0.2113], ["As", 0.385, 0.625, 0.2113], ["As", 0.6151, 0.375, 0.2113], ["As", 0.885, 0.125, 0.2113], ["As", 0.6151, 0.875, 0.2113], ["As", 0.885, 0.625, 0.2113], ["Ga", 0.0, 0.25, 0.1691], ["In", 0.25, 0.0, 0.1691], ["Ga", 0.0, 0.75, 0.1691], ["In", 0.25, 0.5, 0.1691], ["Ga", 0.5, 0.25, 0.1691], ["In", 0.75, 0.0, 0.1691], ["Ga", 0.5, 0.75, 0.1691], ["In", 0.75, 0.5, 0.1691], ["As", 0.1151, 0.125, 0.1268], ["As", 0.385, 0.375, 0.1268], ["As", 0.1151, 0.625, 0.1268], ["As", 0.385, 0.875, 0.1268], ["As", 0.6151, 0.125, 0.1268], ["As", 0.885, 0.375, 0.1268], ["As", 0.6151, 0.625, 0.1268], ["As", 0.885, 0.875, 0.1268], ["Ga", 0.9971, 0.0025, 0.085], ["In", 0.2485, 0.256, 0.0836], ["Ga", 0.9902, 0.5056, 0.084], ["In", 0.2466, 0.7538, 0.0851], ["Ga", 0.5052, 0.999, 0.0855], ["In", 0.749, 0.2529, 0.0811], ["Ga", 0.4959, 0.5005, 0.0848], ["In", 0.7551, 0.7456, 0.0831], ["As", 0.1145, 0.3905, 0.0417], ["As", 0.3858, 0.1199, 0.0457], ["As", 0.1092, 0.8782, 0.0432], ["As", 0.3782, 0.6254, 0.0427], ["As", 0.6031, 0.3812, 0.0391], ["As", 0.8859, 0.118, 0.039], ["As", 0.6278, 0.8854, 0.0423], ["As", 0.8675, 0.6085, 0.038], ["Ga", 0.0285, 0.2339, 0.0053], ["In", 0.2542, 0.9951, 0.0033], ["Ga", 0.9881, 0.7486, 0.0054], ["In", 0.2113, 0.5495, 0.9985], ["Ga", 0.5033, 0.2286, 0.0016], ["In", 0.7756, 0.9745, 0.9916], ["Ga", 0.4897, 0.7689, 0.0089], ["In", 0.6738, 0.5281, 0.9872], ["Zn", 0.7436, 0.7428, 0.5627], ["O", 0.0733, 0.665, 0.5272], ["Ga", 0.5219, 0.6658, 0.7269], ["Ga", 0.1775, 0.3655, 0.8041], ["Ga", 0.7254, 0.6021, 0.7828], ["Ga", 0.6879, 0.1293, 0.7504], ["Ga", 0.8844, 0.4056, 0.8499], ["O", 0.2124, 0.5723, 0.594], ["O", 0.9487, 0.5195, 0.8216], ["Ga", 0.9113, 0.7538, 0.6464], ["O", 0.3843, 0.8649, 0.9867], ["O", 0.4156, 0.2368, 0.7172], ["O", 0.8695, 0.393, 0.4341], ["O", 0.0369, 0.5531, 0.4595], ["Ga", 0.881, 0.8802, 0.4962], ["O", 0.1638, 0.0002, 0.8392], ["O", 0.3021, 0.0387, 0.9432], ["O", 0.2758, 0.8801, 0.694], ["O", 0.9564, 0.2819, 0.9601], ["O", 0.9784, 0.0871, 0.6013], ["Ga", 0.3752, 0.8973, 0.9343], ["O", 0.2681, 0.0753, 0.7652], ["Ga", 0.2915, 0.3194, 0.7181], ["Ga", 0.1512, 0.5661, 0.4946], ["Ga", 0.1168, 0.1551, 0.5819], ["O", 0.6177, 0.1551, 0.9778], ["O", 0.6225, 0.7133, 0.767], ["O", 0.1644, 0.4664, 0.8438], ["Ga", 0.6329, 0.4311, 0.8949], ["O", 0.0515, 0.7162, 0.8178], ["O", 0.7721, 0.7106, 0.8218], ["Zn", 0.4048, 0.2851, 0.8523], ["Zn", 0.6481, 0.8436, 0.798], ["O", 0.8678, 0.7537, 0.5293], ["Ga", 0.1164, 0.2871, 0.5146], ["Ga", 0.7702, 0.5498, 0.7022], ["O", 0.9084, 0.1984, 0.6615], ["O", 0.6294, 0.1837, 0.7966], ["O", 0.058, 0.3015, 0.5658], ["Ga", 0.875, 0.3797, 0.4864], ["O", 0.2111, 0.7787, 0.5723], ["Zn", 0.511, 0.5665, 0.5565], ["Ga", 0.6552, 0.9446, 0.8951], ["Ga", 0.0648, 0.5933, 0.8507], ["Ga", 0.2461, 0.7812, 0.5214], ["O", 0.9416, 0.8944, 0.765], ["Ga", 0.8567, 0.382, 0.936], ["Ga", 0.6787, 0.5357, 0.4965], ["O", 0.3671, 0.4026, 0.8875], ["O", 0.528, 0.0187, 0.4595], ["O", 0.8004, 0.5185, 0.9471], ["O", 0.917, 0.4873, 0.5211], ["Ga", 0.9757, 0.915, 0.7148], ["O", 0.0536, 0.849, 0.9123], ["O", 0.7501, 0.0166, 0.9337], ["O", 0.8253, 0.4108, 0.6853], ["O", 0.658, 0.6047, 0.5436], ["Ga", 0.1355, 0.1207, 0.7434], ["O", 0.9738, 0.5568, 0.5959], ["O", 0.3913, 0.2733, 0.964], ["Ga", 0.0622, 0.1771, 0.6707], ["Ga", 0.1759, 0.0347, 0.4911], ["O", 0.2926, 0.7861, 0.9134], ["O", 0.4906, 0.0131, 0.6874], ["O", 0.91, 0.6833, 0.8804], ["O", 0.6298, 0.87, 0.5699], ["O", 0.5814, 0.6837, 0.9735], ["O", 0.2852, 0.4593, 0.6935], ["O", 0.7592, 0.0728, 0.6093], ["O", 0.0336, 0.1186, 0.7844], ["Ga", 0.5464, 0.9248, 0.728], ["O", 0.1823, 0.294, 0.9169], ["Ga", 0.2181, 0.4531, 0.8968], ["O", 0.523, 0.8709, 0.9163], ["Ga", 0.317, 0.2334, 0.6187], ["Ga", 0.6775, 0.1618, 0.93], ["O", 0.1187, 0.5776, 0.7538], ["O", 0.3772, 0.6464, 0.7438], ["O", 0.9772, 0.2608, 0.4902], ["O", 0.0863, 0.1051, 0.53], ["O", 0.4565, 0.1953, 0.6328], ["O", 0.7334, 0.3019, 0.9162], ["O", 0.2423, 0.248, 0.8287], ["Ga", 0.9289, 0.6471, 0.495], ["O", 0.4405, 0.9071, 0.7654], ["O", 0.2732, 0.1987, 0.5692], ["O", 0.5392, 0.515, 0.4716], ["O", 0.6557, 0.1918, 0.7009], ["O", 0.1655, 0.878, 0.7711], ["O", 0.8582, 0.6159, 0.663], ["Ga", 0.7559, 0.6431, 0.8734], ["Ga", 0.0489, 0.9582, 0.7994], ["O", 0.1507, 0.2439, 0.7115], ["O", 0.3264, 0.0463, 0.5057], ["O", 0.8533, 0.5757, 0.7491], ["Ga", 0.1654, 0.7742, 0.6728], ["O", 0.1704, 0.4401, 0.5244], ["Zn", 0.0863, 0.7385, 0.7622], ["O", 0.1715, 0.1701, 0.6334], ["O", 0.678, 0.4574, 0.7855], ["O", 0.6027, 0.1005, 0.8879], ["O", 0.0506, 0.775, 0.707], ["O", 0.8841, 0.8327, 0.9768], ["Ga", 0.2974, 0.9185, 0.7487], ["O", 0.8305, 0.2861, 0.8214], ["O", 0.0624, 0.0447, 0.7038], ["Zn", 0.3751, 0.1881, 0.525], ["O", 0.2482, 0.2543, 0.4898], ["Ga", 0.9852, 0.5079, 0.7689], ["O", 0.2773, 0.4, 0.7653], ["O", 0.8296, 0.2038, 0.7442], ["Ga", 0.0355, 0.2415, 0.9142], ["Ga", 0.5902, 0.7287, 0.9232], ["O", 0.634, 0.944, 0.8392], ["Ga", 0.2101, 0.4976, 0.6478], ["O", 0.2666, 0.6658, 0.4832], ["Ga", 0.7101, 0.0059, 0.5635], ["Ga", 0.6708, 0.2362, 0.5157], ["Ga", 0.411, 0.4123, 0.9386], ["O", 0.1542, 0.1558, 0.986], ["O", 0.737, 0.89, 0.4711], ["Ga", 0.4429, 0.4005, 0.4926], ["Ga", 0.5683, 0.0875, 0.836], ["O", 0.1808, 0.8776, 0.4868], ["O", 0.624, 0.081, 0.5281], ["O", 0.3809, 0.8771, 0.4389], ["O", 0.0092, 0.1013, 0.9003], ["Ga", 0.916, 0.7743, 0.8351], ["O", 0.7349, 0.1683, 0.4694], ["O", 0.2824, 0.4972, 0.9473], ["Ga", 0.6688, 0.3324, 0.8141], ["O", 0.5603, 0.4431, 0.9424], ["O", 0.0701, 0.4456, 0.6604], ["O", 0.2658, 0.6642, 0.6569], ["O", 0.4078, 0.8324, 0.5262], ["Ga", 0.8602, 0.2035, 0.6003], ["Ga", 0.8787, 0.971, 0.6208], ["O", 0.6215, 0.5664, 0.7056], ["O", 0.7838, 0.6095, 0.4685], ["Ga", 0.2723, 0.0978, 0.8192], ["O", 0.5703, 0.3407, 0.855], ["O", 0.4514, 0.6793, 0.5879], ["O", 0.0625, 0.7537, 0.6296], ["O", 0.7207, 0.3811, 0.4997], ["O", 0.7287, 0.7971, 0.9031], ["O", 0.3986, 0.4651, 0.5394], ["O", 0.6084, 0.6102, 0.8899], ["Ga", 0.4153, 0.8856, 0.6675], ["Ga", 0.5022, 0.1711, 0.6813], ["Ga", 0.0624, 0.973, 0.8804], ["O", 0.8398, 0.8239, 0.605], ["Ga", 0.9552, 0.426, 0.5675], ["O", 0.1321, 0.5957, 0.8983], ["Ga", 0.2698, 0.5417, 0.7396], ["O", 0.9529, 0.9241, 0.8422], ["Ga", 0.266, 0.4455, 0.5669], ["Ga", 0.9229, 0.1203, 0.5144], ["O", 0.8667, 0.3628, 0.6067], ["Ga", 0.9289, 0.2351, 0.7836], ["O", 0.8461, 0.9897, 0.5358], ["Ga", 0.0817, 0.6692, 0.5814], ["O", 0.375, 0.392, 0.4447], ["O", 0.9617, 0.3704, 0.8933], ["Ga", 0.262, 0.1926, 0.9491], ["O", 0.1081, 0.6828, 0.9749], ["Zn", 0.8935, 0.7992, 0.9234], ["Ga", 0.9282, 0.4753, 0.6441], ["O", 0.5212, 0.7986, 0.6959], ["O", 0.9379, 0.7759, 0.4593], ["O", 0.8932, 0.903, 0.6699], ["O", 0.2899, 0.3884, 0.6158], ["Ga", 0.8013, 0.2603, 0.6939], ["O", 0.6726, 0.9753, 0.7526], ["O", 0.8177, 0.2141, 0.5462], ["O", 0.1498, 0.0938, 0.4424], ["O", 0.4174, 0.1214, 0.8379], ["Ga", 0.4169, 0.9374, 0.4866], ["Ga", 0.1552, 0.7328, 0.9254], ["O", 0.5118, 0.2728, 0.5125], ["Ga", 0.3095, 0.7088, 0.6074], ["O", 0.3885, 0.8645, 0.6169], ["Ga", 0.4816, 0.8304, 0.574], ["Ga", 0.671, 0.026, 0.4785], ["O", 0.7589, 0.4824, 0.8658], ["O", 0.0317, 0.3549, 0.7771], ["O", 0.9532, 0.0132, 0.4733]]}, "definitions": "The barrier for holes is the channel's valence edge less the insulator's, and that for electrons is the insulator's conduction edge less the channel's. By our own rule, the glass's valence edge passes over one filled level for every 20 anions, which in oxides usually puts it 0.2 to 0.7 eV under the highest, and with nitrogen can put it further. Its conduction edge passes over up to as many empty levels that are spread over fewer than ten atoms.", "run_times": ["r²SCAN and HSE06 on the channel's crystal in our DFT code (8 atoms): 279 s on 16 vCPUs (AMD EPYC).", "melt, quench and vibrations of the glass with PET-MAD, 6 runs (125 atoms): 3,439 to 6,053 s each on 4 vCPUs (AMD EPYC).", "r²SCAN relaxation of the glass in our DFT code, 6 runs (125 atoms): 181 to 2,548 s each on 16 vCPUs (AMD EPYC, Intel Xeon).", "levels of the glass in our DFT code, once with HSE06 and twice with dielectric-dependent PBE0, 6 runs (125 atoms): 420 to 865 s each on 16 vCPUs (AMD EPYC, Intel Xeon).", "melt and quench of the insulator on the channel with PET-MAD, 10 runs (274 atoms): 1,322 to 1,615 s each on 16 vCPUs (AMD EPYC).", "r²SCAN relaxation of the stack in our DFT code, 10 runs (274 atoms): 302 to 954 s each on 16 vCPUs (AMD EPYC, Intel Xeon)."]}